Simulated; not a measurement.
{"formula": "Cs2Sb", "space_group": "Pnma", "property": "an insulator's band gap by Slater's half-occupation idea, a semilocal stand-in for GW", "method": {"name": "the DFT-1/2 method, starting from the crystal as relaxed in r²SCAN+rVV10", "program": "VASP 6.6.1; Quantum ESPRESSO 7.5 for the free atoms' tabulated potentials", "run_in": "PBEsol-1/2", "in_general": "Ferreira, Marques and Teles's method (2008) adds to PBEsol the change in an atom's potential on losing half an electron, cut off to give the widest gap. It is self-consistent, without spin–orbit coupling. Against Tran and Blaha's measured gaps (2017), ours average 0.3 eV too wide for 32 semiconductors (at worst 1.0), and too narrow for five wide-gap oxides (0.5), seven wide-gap halides (1.0), and copper(I) oxide and halides (0.9). Quantum ESPRESSO's atomic code gives that change in the potential, and VASP the levels. Our own scripts trim the change, add it to the PAW data, choose the shells and radii, and find the band edges.", "caveats": ["Its base functional and its rule for d shells were kept here partly because the alternatives overshot measured gaps further, and this crystal may have been among those compared."]}, "values": {"band_gap_in_PBEsol-1/2_in_eV": 0.61, "excess_of_the_least_direct_gap_over_the_band_gap_in_PBEsol-1/2_in_eV": 0.08}, "structure": {"cell": {"a": 16.051, "b": 6.346, "c": 11.129}, "sites": [["Cs", "4c", 0.0048, 0.25, 0.1727], ["Cs", "4c", 0.207, 0.25, 0.9123], ["Cs", "4c", 0.255, 0.25, 0.245], ["Cs", "4c", 0.4416, 0.25, 0.918], ["Sb", "4c", 0.1665, 0.25, 0.569], ["Sb", "4c", 0.347, 0.25, 0.5959]], "relaxed_in": "r²SCAN+rVV10", "starting_structure": "a measured one from the Crystallography Open Database"}, "notes_on_the_results": {"notes": ["Band gap in PBEsol-1/2, by VASP, on the structure that r²SCAN+rVV10 gave: 0.61 eV, indirect, from a point near k = (0.39, 0.3, 0.04) to Γ. The least direct gap is 0.68 eV, at Γ. Here k is in the reciprocal axes of the conventional cell.", "In plain PBEsol, the valence top's projection on the atoms' orbitals is 72% Sb p, 13% Cs p and 10% Cs d. A quarter of an electron was taken from Sb 5p, since its atoms are bonded to corrected atoms and share the hole with them.", "The radius was scanned on a coarser k-mesh, where plain PBEsol gives a gap of 0.30 eV. With Sb 5p's potential cut off at 2.23, 2.61 and 3.05 Å, the gap is 0.55, 0.60 and 0.59 eV, so 2.74 Å was taken, at the peak of a curve through those.", "With the correction, the projection is 75% Sb p and 13% Cs p at the valence top, and 44% Cs s, 23% Sb p and 21% Sb s at the conduction bottom. Only 40% of the bottom projects on the atoms' orbitals, so much of it lies outside their spheres, which those shares don't show.", "Band gap in r²SCAN+rVV10 itself, by our DFT code in the ground state: 0.59 eV, indirect, from a point near k = (0.37, 0.26, 0) to Γ."]}, "run_times": {"this_calculation": ["VASP, PBEsol-1/2 ground state and band-edge search, with the coarser runs that choose the correction (24 atoms, 24 k-points): 80 min on 16 vCPUs (Intel Xeon)."]}}